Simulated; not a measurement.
{"formula": "FeN2Se2", "space_group": "C2/m", "property": "magnetocrystalline anisotropy and orbital moments", "method": {"name": "r²SCAN with spin–orbit coupling, in the projected form, by second variation, summed by tetrahedra", "program": "dft", "known_error": "On 20 ferromagnetic metals in our tests, given their measured structures and orders, it had the measured easy direction for 16 and the anisotropy constant within a factor of two for 10, but another order can reverse its sign. r²SCAN has no unique form for spins that can tilt. On 60 random magnets with small cells, in the DFT code but with smearing, older PAW data and coarser k-meshes, the spin–orbit part in its multicollinear form, which we trust less, differed from the projected form's by a median of 21%, and had the other sign for 6. In the projected form, second variation came within 10% of self-consistent runs for 56 of the 58 of those that had both."}, "notes": ["These values belong to the calculated collinear order, which may well not be the real one, and another order would have others.", "The anisotropy field is 2K/M, the magnetic hardness is √(K/μ₀M²), and the bound on the energy product is for a coercivity as large as that field.", "The anisotropy is for 0 K, and includes the dipolar energy. We haven't tested the orbital moments against measurements.", "The remaining notes are on the crystal's structure and ground state.", "r²SCAN+rVV10 can give a metal moments that are too large, or that the real one lacks, and can choose the wrong order."], "caution": "The crystal's structure or ground state is in some doubt; see the notes after the results.", "structure": {"cell": {"a": 6.001, "b": 3.35, "c": 9.908, "beta": 95.04}, "sites": [["Fe", "2a", 0, 0, 0], ["N", "4i", -0.038, 0, 0.5482], ["Se", "4i", 0.3094, 0, 0.8588]], "relaxed_in": "r²SCAN+rVV10", "starting_structure": "a calculated one from the Alexandria database"}, "values": {"anisotropy_constant_MJ_per_m3": 0.39, "anisotropy_energy_meV_per_magnetic_atom": 0.24, "easy_axis": "[1 0 0.71]", "hard_axis": "b", "direction_is_clear_of_the_k_point_error": true, "anisotropy_field_T": 4.6, "magnetic_hardness_parameter": 3.26, "bound_on_the_energy_product_kJ_per_m3": 9, "spin_magnetisation_T": 0.22, "orbital_moments_μB": {"spins along [1 0 0.71]": {"Fe": 0.066, "Se": 0.003}, "spins along [2 0 −1]": {"Fe": 0.073, "Se": 0.001}}}, "ground_state": {"method": "r²SCAN+rVV10", "program": "dft", "energy_above_hull_meV_per_atom": 75, "magnetic_order": "ferromagnetic", "kind_of_order_is_decided_in_this_method": false}, "notes_on_the_results": {"notes": ["Spin–orbit coupling is added to the collinear state by second variation. In r²SCAN the spin moments within atomic spheres are Fe 1.88, Se −0.03 μB.", "The easiest direction is [1 0 0.71]. Spins along [2 0 −1] cost 0.244 meV per magnetic atom more, and along b, the hardest, 0.645. The barrier between the first two is K = 0.395 MJ/m³, to within about 0.053 from the k-points and how they are summed.", "In meV per magnetic atom, the energy along [2 0 −1] less that along [1 0 0.71] is made of +0.236 from spin–orbit coupling in second variation with smearing, +0.015 from removing the smearing and −0.007 from the dipolar fields between the atoms (without a sample's shape). Half the change in each element's spin–orbit energy is Fe +0.111, N +0.000, Se +0.108. That splits what two elements cause together equally between them, and would add up to the first part if second order were exact.", "Orbital moments are means over a site's atoms, projected on orthogonalised (Löwdin) atomic orbitals, in second variation, and positive where parallel to the atom's spin.", "The dipolar part is summed over the spin density of the run without spin–orbit coupling. It leaves out each atom's field on itself, taking an atom to be all the points that lie nearest to it.", "In its projected form, r²SCAN sees the spin density only along the direction that is being tested, so a tilt of the spins away from that direction has no exchange field.", "The finest k-mesh has 9,801 points. The directions' energies are summed on it by tetrahedra, which have no smearing but converge more slowly with the k-mesh. The density, the spin and orbital moments and the elements' shares have a Gaussian smearing of 0.1 eV. The PAW data and the cutoff, of 561 eV, are the defaults of the DFT code.", "The remaining notes are on the crystal's structure and ground state.", "The magnetic order is undecided, since the lowest states are too close to rank with confidence."]}, "run_times": {"this_property": ["r²SCAN single point (5 atoms, 363 k-points, spin-polarised): 62 s on 4 vCPUs (Intel Xeon).", "NumPy and SciPy, dipolar sum over the spin density: 8 s on 4 vCPUs (Intel Xeon).", "r²SCAN single point with force-theorem magnetic anisotropy, continued from the converged state, 2 runs (5 atoms, 363 k-points, spin-polarised): 5.6 min (2,904-point k-mesh for the non-self-consistent bands) and 10 min (9,801-point k-mesh for the non-self-consistent bands) on 4 vCPUs (Intel Xeon).", "Together these used 69 vCPU-minutes."]}}